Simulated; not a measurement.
{"formula": "RbCr2PaO8", "space_group": "C2/m", "property": "electric field gradients and quadrupole couplings", "method": {"name": "r²SCAN", "program": "dft", "known_error": "In our tests on 74 crystals, none a known magnet or with a U, 83 quadrupole couplings lay typically 10% from the measured ones, but small ones can be far off, and in four salts with nearly degenerate d orbitals Fe's Mössbauer splittings were mostly 1.6 to 3 times too large."}, "notes": ["The gradients are for atoms at rest. Vzz is the tensor's principal value of largest size. A coupling is the size of eQVzz/h, for the isotope's tabulated quadrupole moment Q (Stone, IAEA, INDC(NDS)-0833, 2021). A site's number counts its element's sites in the structure's order.", "Spin–orbit coupling is left out, which can move the gradients at and beside Pa. In our tests it moved some heavy elements' by next to nothing, and Bi's in Bi₂Se₃ by over half.", "The gradients are those of the magnetic state, whose order, uneven filling of the orbitals or slight distortion can give a site a gradient or an asymmetry that the structure's symmetry forbids. Where it makes a site's atoms differ, the largest is given. An NQR line leaves out the hyperfine field of that order, which would split it.", "The remaining notes are on the crystal's structure and ground state.", "Few compounds of Pa have been made, so a missing competing phase is likelier than usual.", "r²SCAN can choose the wrong magnetic order, or give one to a crystal that really has none."], "caution": "Some of these results are doubtful; see the notes after them.", "values": {"sites": {"Rb": {"Vzz_1e21_V_per_m2": -2.49, "asymmetry": 0.38, "Vzz_axis": "at 29° to its shortest bond (to O)", "isotope": "87Rb", "quadrupole_coupling_size_MHz": 8.03, "highest_NQR_line_MHz": 4.11}, "Cr": {"Vzz_1e21_V_per_m2": -7.23, "asymmetry": 0.15, "isotope": "53Cr", "quadrupole_coupling_size_MHz": 26.2, "highest_NQR_line_MHz": 13.2}, "Pa": {"Vzz_1e21_V_per_m2": null}, "O1": {"Vzz_1e21_V_per_m2": -4.11, "asymmetry": 0.56, "isotope": "17O", "quadrupole_coupling_size_MHz": 2.55, "highest_NQR_line_MHz": 0.723}, "O2": {"Vzz_1e21_V_per_m2": -3.5, "asymmetry": 0.32, "isotope": "17O", "quadrupole_coupling_size_MHz": 2.16, "highest_NQR_line_MHz": 0.637}, "O3": {"Vzz_1e21_V_per_m2": 5.34, "asymmetry": 0.54, "isotope": "17O", "quadrupole_coupling_size_MHz": 3.3, "highest_NQR_line_MHz": 0.942}}}, "structure": {"cell": {"a": 10.06, "b": 5.696, "c": 7.834, "beta": 91.51}, "sites": [["Rb", "2a", 0, 0, 0], ["Cr", "4i", 0.332, 0, 0.2514], ["Pa", "2c", 0, 0, 0.5], ["O", "4i", 0.1808, 0, 0.3423], ["O", "4i", 0.3334, 0, 0.0482], ["O", "8j", 0.0772, 0.2581, 0.6727]], "relaxed_in": "r²SCAN", "starting_structure": "a calculated one from the Alexandria database"}, "ground_state": {"method": "r²SCAN", "program": "dft", "energy_above_hull_meV_per_atom": 113, "magnetic_order": "ferromagnetic"}, "notes_on_the_results": {"notes": ["In 10²¹ V/m², Vzz comes out as −19.5 (asymmetry 0.86) at Pa. That isn't given as a value, since the f shell may be partly filled, and this calculation can't be relied on for which of its orbitals are filled.", "Where the asymmetry is near 1, Vzz's sign and axis say little.", "The remaining notes are on the crystal's structure and ground state.", "The crystal's relaxation began in space group P-3m1 with 12 atoms in the primitive cell, and didn't keep that symmetry.", "Without a U, the gap in r²SCAN of a compound with moments on an open d shell can be several times too narrow."]}, "run_times": {"this_property": ["r²SCAN single point with electric field gradients (24 atoms, 144 k-points, spin-polarised): 77 s on 16 vCPUs (Intel Xeon)."]}}